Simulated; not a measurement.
{"formula": "Fe11O12", "space_group": "P-1", "property": "magnetic ground state among collinear orders", "method": {"name": "r²SCAN+U (U = 2.5 eV on Fe)", "program": "dft", "known_error": "On oxides and halides with a U in our tests, it told rightly whether a magnet has a net moment or is an antiferromagnet in 158 of 184, missed measured ordered moments by 0.3 μB on average, and gave an order to 10 of 11 that really have none. Its competing phases and elements may have used one too. Put on one zero, their energies agreed within 0.13 meV per atom in nine of ten, but about one magnetic run in fifty ended in another state."}, "notes": ["The moments are spins alone, and a site's is that within a sphere whose radius is about 0.4 of its atom's shortest bond.", "A label such as Fe1 counts that element's sites, in the structure's order.", "In our tests on oxides, the gap in r²SCAN with a U missed measured ones by 0.5 eV on average, and was about as often too wide as too narrow."], "caution": "Some of these results are doubtful; see the notes after them.", "values": {"magnetic_order": "antiferromagnetic", "kind_of_order_is_decided_in_this_method": true, "net_moment_μB_per_formula_unit": 0.0, "site_moments_μB": {"Fe1": [3.45, -3.45], "Fe2": [3.41, -3.41], "Fe3": [3.43, -3.43], "Fe4": [3.38, -3.38], "Fe5": [3.42, -3.42], "Fe6": [3.88, -3.88], "O1": [0.08, -0.08], "O2": [0.06, -0.06], "O3": [0.07, -0.07], "O4": [0.07, -0.07], "O5": [0.11, -0.11], "O6": [0.13, -0.13]}, "list_of_orders": [{"order": "the ground state's order (spins opposed in none of the Fe2–Fe4 pairs at 2.91 Å, none of the Fe4–Fe5 pairs at 2.91 Å, all of the Fe3–Fe4 pairs at 2.91 Å, none of the Fe1–Fe6 pairs at 2.96 Å, all of the Fe5–Fe6 pairs at 4.14 Å, all of the Fe2–Fe3 pairs at 4.14 Å and all of the Fe5–Fe6 pairs at 4.16 Å)", "energy_meV_per_magnetic_atom": -49}, {"order": "spins opposed in all of the Fe2–Fe4 pairs at 2.91 Å, none of the Fe4–Fe5 pairs at 2.91 Å, none of the Fe3–Fe4 pairs at 2.91 Å, none of the Fe1–Fe6 pairs at 2.96 Å, all of the Fe5–Fe6 pairs at 4.14 Å, all of the Fe2–Fe3 pairs at 4.14 Å and all of the Fe5–Fe6 pairs at 4.16 Å", "energy_meV_per_magnetic_atom": -41}, {"order": "spins opposed in none of the Fe2–Fe4 pairs at 2.91 Å, all of the Fe4–Fe5 pairs at 2.91 Å, all of the Fe3–Fe4 pairs at 2.91 Å, all of the Fe1–Fe6 pairs at 2.96 Å, all of the Fe5–Fe6 pairs at 4.14 Å, all of the Fe2–Fe3 pairs at 4.14 Å and all of the Fe5–Fe6 pairs at 4.16 Å", "energy_meV_per_magnetic_atom": -38}, {"order": "parallel spins", "energy_meV_per_magnetic_atom": 0}]}, "structure": {"cell": {"a": 6.153, "b": 6.776, "c": 6.714, "alpha": 72.2, "beta": 63.88, "gamma": 76.33}, "sites": [["Fe", "1a", 0, 0, 0], ["Fe", "2i", 0.0908, 0.3165, 0.1711], ["Fe", "2i", 0.1719, 0.6724, 0.3316], ["Fe", "2i", 0.2678, 0.9974, 0.4784], ["Fe", "2i", 0.3375, 0.3247, 0.6823], ["Fe", "2i", 0.4074, 0.6807, 0.8423], ["O", "2i", 0.0568, 0.6566, 0.0777], ["O", "2i", 0.0848, 0.9947, 0.2646], ["O", "2i", 0.2276, 0.3453, 0.4137], ["O", "2i", 0.2946, 0.6639, 0.5949], ["O", "2i", 0.3824, 0.9866, 0.7466], ["O", "2i", 0.4549, 0.358, 0.9158]], "relaxed_in": "r²SCAN+U (U = 2.5 eV on Fe)", "starting_structure": "a calculated one from the Materials Project"}, "ground_state": {"method": "r²SCAN+U", "program": "dft", "energy_above_hull_meV_per_atom": 40}, "notes_on_the_results": {"notes": ["By their coarse meshes of k-points, the list's energies can be several meV off.", "The lowest calculated mixture of competing phases rests on the fitted energy of Fe, with which that metal's compounds are usually off by 0.1 eV for each of its atoms, and seldom by over 0.3. Alloys and other metal-rich compounds of Fe are left out in r²SCAN+U, and one of them might lower the mixture.", "Spins are parallel out to 2.91 Å, and opposed in all of the Fe3–Fe4 pairs at 2.94 Å and in none of the Fe3–Fe6 pairs at 2.94 Å. The pairs that O bridges at over 140° are Fe–O–Fe at 4.12 to 4.44 Å (165 to 177°), all opposed.", "This is the lowest state found from 66 collinear starts. The list's distances and energies, per Fe, are from rougher runs with fewer k-points, on the structure relaxed from parallel spins. With the two compared states relaxed and with the full k-points, this state lies 52 meV per Fe below parallel spins. The list leaves out further states, from −38 up.", "The electrons with a U may settle in several states, and this is the lowest that a search found in this cell."]}}